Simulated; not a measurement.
{"formula": "Ru3Se8", "space_group": "R-3", "property": "band gap", "method": {"name": "HSE06, without phonons or spin–orbit coupling", "program": "dft", "known_error": "In our tests HSE06 left no gap in two magnets that are measured to have one of about 1 eV or more."}, "notes": ["The calculation keeps the crystal's symmetry, so it could miss a gap that needs orbitals or charges to order, or atoms to pair.", "Spin–orbit coupling, which is left out, can open a gap in a partly filled 4d or 5d shell.", "An atomic sphere holds only a third to three quarters of a 4d or 5d ion's spin."], "caution": "Some of these results are doubtful; see the notes after them.", "structure": {"cell": {"a": 8.59, "c": 10.222}, "sites": [["Ru", "9d", 0.5, 0, 0.5], ["Se", "6c", 0, 0, 0.121], ["Se", "18f", 0.014, 0.2665, 0.3705]], "relaxed_in": "r²SCAN", "starting_structure": "a calculated one, made by putting other elements into a structure from the Materials Project or the Crystallography Open Database and relaxing it with the learned potential PET-OMat"}, "values": {"band_gap_eV": 0.0, "sizes_of_the_largest_moments_within_atomic_spheres_μB": {"Ru": 0.49}}, "ground_state": {"method": "r²SCAN", "program": "dft", "energy_above_hull_meV_per_atom": 67, "band_gap_eV": 0.0, "magnetic_order": "antiferromagnetic", "kind_of_order_is_decided_in_this_method": false}, "notes_on_the_results": {"notes": ["The bands touch, cross or nearly do, so any gap is under 0.05 eV.", "The band edges aren't followed once the gap has closed, so how far the bands overlap or have crossed is unknown.", "HSE06's run for the gap ends with other moments than the ground state's: the moment on one Ru goes from 0.14 to 0.49 μB.", "The remaining notes are on the crystal's structure and ground state.", "The magnetic order is undecided, since the lowest states are too close to rank with confidence. DFT often gives a metal weak moments that the real one lacks, so this one's may not be real."]}, "run_times": {"this_property": ["HSE06 single point with band energies, 3 runs (22 atoms, 40 k-points, spin-polarised): from 4.0 min (bands at 11 k-points) to 4.8 min (bands at 15 k-points) on 32 vCPUs (AMD EPYC), summing to 13 min.", "PBEsol+U single point (22 atoms, 8 k-points, spin-polarised): 26 s on 4 vCPUs (AMD EPYC).", "HSE06 single point (22 atoms, 40 k-points, spin-polarised): 3.0 min on 32 vCPUs (AMD EPYC).", "Together these used 8.6 vCPU-hours."]}}